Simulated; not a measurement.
{"subject": "A step of wet etching: the Si–N bond of Si(NH₂)₂F–NHSiH₃, attacked in water by H₃PO₄, with 3 further water molecules", "context": "The cluster is a free molecule that stands for one site of silicon nitride, with no lattice to hold it. The etchant is met in hot phosphoric acid. Clusters and etchants are crossed systematically, so this needn't be a workable etch, and one step's rate isn't a film's etch rate.", "cluster_smiles": "N[Si:1](N)(F)[NH:2][SiH3]", "etchant_smiles": "[OH:3]P(O)(O)=O", "numbered_atoms": "1 is the centre, 2 leaves it, and 3 or an atom like it attacks. Protons on N, O, S and halogens are free to move, so the names are of the starting forms.", "total_charge": 0, "method": {"search": "A learned potential (OrbMol-v2), with a correction for the solvent that we fitted to DFT, searched at random for the complexes, intermediates and saddles, with protons passing directly or by way of the other molecules. It kept only paths on which the named etchant breaks the named bond, though a water may bind the centre too, and which leave the cluster's other bonds whole. So an attack by another of the molecules, on another bond or on a capping group may be faster. Most of that search ran on a quicker network that we taught to copy the potential, which then refined the lowest. All structures are closed shells, so no path by way of radicals, or of the solid's own electrons and holes, was searched.", "structures_and_vibrations": "B3LYP-D4 in PySCF, in a C-PCM continuum of water with SMD's radii (but at least 2 Å for metals), then converged the lowest candidates, followed each saddle downhill to both its ends by relaxations in short steps, and gave the vibrations, by differences of its forces. Its basis is def2-SVP on H to F, and def2-TZVP on heavier atoms without the main groups' f functions, with diffuse functions on N, chalcogens and halogens. Every structure, vibration and energy here is from DFT or beyond. ", "energies": "Final energies are single points by PySCF, in the def2-TZVPD basis with density fitting, in SMD's continuum of water at 25 °C, with SMD18's radii for Br and I and at least 2 Å for each metal. Elements past Kr have def2's scalar-relativistic core potentials, and there is no other relativity, no spin–orbit coupling and no counterpoise correction. The second continuum is C-PCM, with 1.2 times the van der Waals radii (1.32 Å for H, and at least 2.4 Å for metals) and no surface tensions. The values in a vacuum are on the same structures. There most ions with two or more negative charges don't bind their last electrons, which only the basis holds in. CCSD(T) is a composite estimate of its basis limit in a vacuum, with ωB97M-V's solvation energy added: Hartree–Fock in quadruple zeta, MP2's correlation extrapolated from triple and quadruple zeta (both by PySCF), and Psi4's DLPNO-CCSD(T) less its local MP2 in triple zeta, with its normal cut-offs, but for a tight one on pairs and looser ones on triples. The bases are jun-cc-pV(n+d)Z for H, B to F and Al to Cl, cc-pwCVnZ for the d block, and aug-cc-pwCVnZ less its highest diffuse shell for the heavier p block, with core potentials from Cu on. The d block's outer cores and the heavier p block's d shells are correlated, and other cores are frozen. On 14 small reactions of ours, the local approximation was 0.014 eV (0.6% of their mean size) from canonical CCSD(T) on average, and at most 0.04 eV (3%), and bound every complex a little too weakly.", "charges_and_bond_orders": "Charges, Wiberg's bond orders (both in intrinsic atomic orbitals) and frontier levels are ωB97M-V's in SMD. Atoms are numbered by their lines in that point's own structure, and angles are in degrees.", "free_energies": "A free energy adds to each method's energy the zero-point and thermal terms of a rigid rotor and harmonic oscillator, with Grimme's free-rotor entropy for soft modes, at 1 mol/L. Each state is the lowest arrangement that was found for it, with no symmetry number or entropy of conformers, so values are for one bond. Changes of conformer and of hydrogen bonds, the moves of protons away from an intermediate's centre or within the reactants' and products' complexes, and a metal's uptake of water are all taken to be fast.", "barriers_and_rates": "The barrier is the largest rise in free energy along the path, from the separate reactants, their complex, or any intermediate that is reached before that rise's top. B3LYP-D4, with estimated thermal terms, judges which minima off the path are so reached. But where such a minimum seemed deep enough to raise the barrier, and its way in lay within about 30 kJ/mol of that top, ωB97M-V at 25 °C settles it for all methods. Every method's barrier is along the path that is lowest by ωB97M-V, which needn't be its own lowest. Rates are Eyring's, with no tunnelling or recrossing. The continuum is that of pure water at 25 °C at every temperature, which is a rough stand-in for a hot or concentrated bath, and its own entropy is counted in the energy. Bringing molecules together costs a gas's entropy here, so a barrier from the separate reactants probably grows too fast with temperature, by roughly 15 kJ/mol in 100 K, and these rates give no reliable activation energy."}, "known_errors": "These calculations missed their check against measurements, in every method. On 31 measured rates of molecules in water, ωB97M-V's barriers are 13 kJ/mol (17%) off on average, which is over a hundredfold in rate. It orders 49 of 53 clearly different pairs of molecules' rates rightly, but its differences are about as far off as the measured ones are large. Against 19 etch rates of Si, Ge and their compounds, each taken as one site's barrier, it's 27 kJ/mol (30%) off, and orders only 16 of 21 clear pairs rightly, so it doesn't predict selectivities. Its 22 activation energies are 30 kJ/mol (51%) too low on average. No molecule tested an oxidation, fluoride's attack on Si, or any bond of Si or Ge but Si–O, and nothing tested HfO₂, ZrO₂, a low-k film or any III–V compound but AlN. For Si–N bonds, ωB97M-V's barriers are 38 kJ/mol (40%) too low on average against six etch rates of silicon nitride, and they wrongly make it faster than silica in dilute HF. In our own tests, three new searches in place of the one, with an earlier and less thorough way of following them up, moved 102 barriers by 4 kJ/mol (6%) on average, 13 of them by over 10, and by at most 26. Converging and vibrating the structures again in a triple-zeta basis on every atom moved 21 smaller cases' barriers by 1.2 kJ/mol (1.4%) on average, and by at most 4. The forces leave out the grid's response. Adding it, on a finer grid, moved 34 structures' free energies by 0.3 kJ/mol on average (0.4% of a typical barrier), and by at most 3.", "separate_reactants": {"about": "The zero of every level is the cluster alone at 1 mol/L, and the etchant together with its waters at 1 mol/L, each in the continuum.", "cluster": {"centre": "Si2", "centre's_charge": 1.85, "centre's_neighbours": [{"atoms": "Si2–N5", "group": "NH(Si), which leaves", "length_ang": 1.715, "bond_order": 0.76, "charge": -1.21, "hydrogen_bonds_accepted": 0}, {"atoms": "Si2–N1", "group": "NH₂", "length_ang": 1.704, "bond_order": 0.82, "charge": -1.06, "hydrogen_bonds_accepted": 0, "angle_from_the_leaving_atom": 121}, {"atoms": "Si2–N3", "group": "NH₂", "length_ang": 1.691, "bond_order": 0.86, "charge": -1.05, "hydrogen_bonds_accepted": 0, "angle_from_the_leaving_atom": 106}, {"atoms": "Si2–F4", "group": "F", "length_ang": 1.635, "bond_order": 0.59, "charge": -0.6, "hydrogen_bonds_accepted": 0, "angle_from_the_leaving_atom": 104}], "highest_filled_eV": -9.524, "lowest_empty_eV": 0.815}, "etchant_with_its_waters": {"molecules": "H₃PO₄ + 3 H₂O", "highest_filled_eV": -11.023, "imaginary_modes_counted_as_real_per_cm": ["14i"]}}, "mechanism": "associative: the centre takes a new group, and the bond breaks afterwards", "lowest_path_found": [{"point": "the reactants' complex", "molecules": "Si₂H₉N₃F⁺ + H₂PO₄⁻ + 3 H₂O", "free_energy_at_25_C_kJ_per_mol": {"ωB97M-V": 9.8, "PBE0-D3(BJ)": -0.2, "r²SCAN-D4": -1.2, "LC-ωPBE-D3(BJ)": 5.5, "CCSD(T)": 13.3, "ωB97M-V in C-PCM": 11.1}, "energy_without_thermal_terms_by_ωB97M-V_kJ_per_mol": -61.1, "centre": "Si2", "centre's_charge": 1.89, "centre's_neighbours": [{"atoms": "Si2–N5", "group": "NH(Si), which leaves", "length_ang": 1.674, "bond_order": 0.88, "charge": -1.21, "hydrogen_bonds_accepted": 0}, {"atoms": "Si2–N1", "group": "NH₂", "length_ang": 1.672, "bond_order": 0.91, "charge": -1.05, "hydrogen_bonds_accepted": 0, "angle_from_the_leaving_atom": 114}, {"atoms": "Si2–N3", "group": "NH₃", "length_ang": 1.826, "bond_order": 0.56, "charge": -0.81, "hydrogen_bonds_accepted": 0, "angle_from_the_leaving_atom": 106}, {"atoms": "Si2–F4", "group": "F", "length_ang": 1.613, "bond_order": 0.62, "charge": -0.58, "hydrogen_bonds_accepted": 0, "angle_from_the_leaving_atom": 116}]}, {"point": "saddle 1", "what": "Between the two ends of its descents, Si2–O11 forms.", "unstable_mode_per_cm": "51i", "that_mode_mostly_changes": ["Si2–O11"], "free_energy_at_25_C_kJ_per_mol": {"ωB97M-V": 10.2, "PBE0-D3(BJ)": 7.3, "r²SCAN-D4": 5.3, "LC-ωPBE-D3(BJ)": 6.5, "CCSD(T)": 16.4, "ωB97M-V in C-PCM": 16.2}, "energy_without_thermal_terms_by_ωB97M-V_kJ_per_mol": -53.8, "centre": "Si2", "centre's_charge": 1.89, "centre's_neighbours": [{"atoms": "Si2–N5", "group": "NH(Si), which leaves", "length_ang": 1.688, "bond_order": 0.83, "charge": -1.2, "hydrogen_bonds_accepted": 0}, {"atoms": "Si2–N1", "group": "NH₂", "length_ang": 1.669, "bond_order": 0.91, "charge": -1.04, "hydrogen_bonds_accepted": 0, "angle_from_the_leaving_atom": 123}, {"atoms": "Si2–N3", "group": "NH₃", "length_ang": 1.832, "bond_order": 0.55, "charge": -0.8, "hydrogen_bonds_accepted": 0, "angle_from_the_leaving_atom": 109}, {"atoms": "Si2–F4", "group": "F", "length_ang": 1.622, "bond_order": 0.62, "charge": -0.59, "hydrogen_bonds_accepted": 0, "angle_from_the_leaving_atom": 107}, {"atoms": "Si2–O11", "group": "O(P)", "length_ang": 2.819, "bond_order": 0.07, "charge": -1.03, "hydrogen_bonds_accepted": 1, "angle_from_the_leaving_atom": 79}], "other_imaginary_modes_counted_as_real_per_cm": ["22i"]}, {"point": "intermediate 1", "what": "an adduct", "molecules": "Si₂H₁₁PN₃O₄F + 3 H₂O", "free_energy_at_25_C_kJ_per_mol": {"ωB97M-V": -35.9, "PBE0-D3(BJ)": -37.3, "r²SCAN-D4": -41.8, "LC-ωPBE-D3(BJ)": -39.7, "CCSD(T)": -32.2, "ωB97M-V in C-PCM": -33.1}, "energy_without_thermal_terms_by_ωB97M-V_kJ_per_mol": -110.5, "centre": "Si2", "centre's_charge": 1.81, "centre's_neighbours": [{"atoms": "Si2–N5", "group": "NH(Si), which leaves", "length_ang": 1.723, "bond_order": 0.79, "charge": -1.18, "hydrogen_bonds_accepted": 0}, {"atoms": "Si2–N1", "group": "NH₂", "length_ang": 1.745, "bond_order": 0.76, "charge": -1.0, "hydrogen_bonds_accepted": 1, "angle_from_the_leaving_atom": 128}, {"atoms": "Si2–N3", "group": "NH₃", "length_ang": 1.969, "bond_order": 0.44, "charge": -0.77, "hydrogen_bonds_accepted": 0, "angle_from_the_leaving_atom": 91}, {"atoms": "Si2–F4", "group": "F", "length_ang": 1.708, "bond_order": 0.49, "charge": -0.63, "hydrogen_bonds_accepted": 0, "angle_from_the_leaving_atom": 92}, {"atoms": "Si2–O7", "group": "O(P)", "length_ang": 1.706, "bond_order": 0.59, "charge": -0.98, "hydrogen_bonds_accepted": 0, "angle_from_the_leaving_atom": 117}], "imaginary_modes_counted_as_real_per_cm": ["19i"]}, {"point": "saddle 2", "what": "Between the two ends of its descents, H25 moves from O10 to O14 and H31 moves from O14 to N1.", "unstable_mode_per_cm": "1065i", "that_mode_mostly_changes": ["O10–H25", "O14–H25", "N1–H31", "O14–H31"], "free_energy_at_25_C_kJ_per_mol": {"ωB97M-V": -15.8, "PBE0-D3(BJ)": -26.7, "r²SCAN-D4": -33.1, "LC-ωPBE-D3(BJ)": -24.3, "CCSD(T)": -9.1, "ωB97M-V in C-PCM": -11.6}, "energy_without_thermal_terms_by_ωB97M-V_kJ_per_mol": -79.5, "centre": "Si2", "centre's_charge": 1.82, "centre's_neighbours": [{"atoms": "Si2–N5", "group": "NH(Si), which leaves", "length_ang": 1.718, "bond_order": 0.8, "charge": -1.18, "hydrogen_bonds_accepted": 0}, {"atoms": "Si2–N1", "group": "NH₂", "length_ang": 1.784, "bond_order": 0.67, "charge": -0.93, "hydrogen_bonds_accepted": 1, "angle_from_the_leaving_atom": 124}, {"atoms": "Si2–N3", "group": "NH₃", "length_ang": 1.969, "bond_order": 0.44, "charge": -0.78, "hydrogen_bonds_accepted": 0, "angle_from_the_leaving_atom": 91}, {"atoms": "Si2–F4", "group": "F", "length_ang": 1.708, "bond_order": 0.49, "charge": -0.63, "hydrogen_bonds_accepted": 0, "angle_from_the_leaving_atom": 92}, {"atoms": "Si2–O7", "group": "O(P)", "length_ang": 1.684, "bond_order": 0.63, "charge": -0.98, "hydrogen_bonds_accepted": 0, "angle_from_the_leaving_atom": 119}], "other_changing_bonds": [{"atoms": "N1–H31", "length_ang": 1.396, "bond_order": 0.34}, {"atoms": "O10–H25", "length_ang": 1.229, "bond_order": 0.4}, {"atoms": "O14–H25", "length_ang": 1.188, "bond_order": 0.44}, {"atoms": "O14–H31", "length_ang": 1.139, "bond_order": 0.5}]}, {"point": "intermediate 2", "what": "an adduct", "molecules": "Si₂H₁₁PN₃O₄F + 3 H₂O", "free_energy_at_25_C_kJ_per_mol": {"ωB97M-V": -55.0, "PBE0-D3(BJ)": -59.9, "r²SCAN-D4": -63.7, "LC-ωPBE-D3(BJ)": -60.9, "CCSD(T)": -52.8, "ωB97M-V in C-PCM": -48.5}, "energy_without_thermal_terms_by_ωB97M-V_kJ_per_mol": -144.3, "centre": "Si2", "centre's_charge": 1.85, "centre's_neighbours": [{"atoms": "Si2–N5", "group": "NH(Si), which leaves", "length_ang": 1.71, "bond_order": 0.82, "charge": -1.18, "hydrogen_bonds_accepted": 0}, {"atoms": "Si2–N1", "group": "NH₃", "length_ang": 1.94, "bond_order": 0.47, "charge": -0.77, "hydrogen_bonds_accepted": 0, "angle_from_the_leaving_atom": 94}, {"atoms": "Si2–N3", "group": "NH₃", "length_ang": 1.928, "bond_order": 0.49, "charge": -0.77, "hydrogen_bonds_accepted": 0, "angle_from_the_leaving_atom": 93}, {"atoms": "Si2–F4", "group": "F", "length_ang": 1.64, "bond_order": 0.58, "charge": -0.6, "hydrogen_bonds_accepted": 0, "angle_from_the_leaving_atom": 121}, {"atoms": "Si2–O7", "group": "O(P)", "length_ang": 1.657, "bond_order": 0.67, "charge": -0.99, "hydrogen_bonds_accepted": 0, "angle_from_the_leaving_atom": 121}]}, {"point": "saddle 3", "what": "Between the two ends of its descents, Si2–O14 forms.", "unstable_mode_per_cm": "64i", "that_mode_mostly_changes": ["Si2–O14"], "free_energy_at_25_C_kJ_per_mol": {"ωB97M-V": -31.9, "PBE0-D3(BJ)": -31.2, "r²SCAN-D4": -37.3, "LC-ωPBE-D3(BJ)": -37.9, "CCSD(T)": -23.7, "ωB97M-V in C-PCM": -16.6}, "energy_without_thermal_terms_by_ωB97M-V_kJ_per_mol": -125.7, "centre": "Si2", "centre's_charge": 1.84, "centre's_neighbours": [{"atoms": "Si2–N5", "group": "NH(Si), which leaves", "length_ang": 1.721, "bond_order": 0.75, "charge": -1.2, "hydrogen_bonds_accepted": 0}, {"atoms": "Si2–N1", "group": "NH₃", "length_ang": 1.903, "bond_order": 0.51, "charge": -0.76, "hydrogen_bonds_accepted": 0, "angle_from_the_leaving_atom": 101}, {"atoms": "Si2–N3", "group": "NH₃", "length_ang": 1.922, "bond_order": 0.49, "charge": -0.75, "hydrogen_bonds_accepted": 0, "angle_from_the_leaving_atom": 101}, {"atoms": "Si2–F4", "group": "F", "length_ang": 1.667, "bond_order": 0.55, "charge": -0.62, "hydrogen_bonds_accepted": 0, "angle_from_the_leaving_atom": 102}, {"atoms": "Si2–O7", "group": "O(P)", "length_ang": 1.692, "bond_order": 0.61, "charge": -0.99, "hydrogen_bonds_accepted": 0, "angle_from_the_leaving_atom": 98}, {"atoms": "Si2–O14", "group": "OH₂", "length_ang": 2.554, "bond_order": 0.14, "charge": -0.74, "hydrogen_bonds_accepted": 1, "angle_from_the_leaving_atom": 178}]}, {"point": "intermediate 3", "what": "an adduct", "molecules": "Si₂H₁₃PN₃O₅F + 2 H₂O", "free_energy_at_25_C_kJ_per_mol": {"ωB97M-V": -52.1, "PBE0-D3(BJ)": -51.5, "r²SCAN-D4": -58.1, "LC-ωPBE-D3(BJ)": -60.1, "CCSD(T)": -43.8, "ωB97M-V in C-PCM": -44.3}, "energy_without_thermal_terms_by_ωB97M-V_kJ_per_mol": -145.7, "centre": "Si2", "centre's_charge": 1.81, "centre's_neighbours": [{"atoms": "Si2–N5", "group": "NH(Si), which leaves", "length_ang": 1.762, "bond_order": 0.69, "charge": -1.2, "hydrogen_bonds_accepted": 0}, {"atoms": "Si2–N1", "group": "NH₃", "length_ang": 1.935, "bond_order": 0.47, "charge": -0.76, "hydrogen_bonds_accepted": 0, "angle_from_the_leaving_atom": 96}, {"atoms": "Si2–N3", "group": "NH₃", "length_ang": 1.935, "bond_order": 0.47, "charge": -0.76, "hydrogen_bonds_accepted": 0, "angle_from_the_leaving_atom": 97}, {"atoms": "Si2–F4", "group": "F", "length_ang": 1.692, "bond_order": 0.51, "charge": -0.64, "hydrogen_bonds_accepted": 0, "angle_from_the_leaving_atom": 94}, {"atoms": "Si2–O7", "group": "O(P)", "length_ang": 1.731, "bond_order": 0.55, "charge": -0.99, "hydrogen_bonds_accepted": 0, "angle_from_the_leaving_atom": 92}, {"atoms": "Si2–O14", "group": "OH₂", "length_ang": 1.955, "bond_order": 0.38, "charge": -0.7, "hydrogen_bonds_accepted": 0, "angle_from_the_leaving_atom": 178}]}, {"point": "saddle 4", "what": "Between the two ends of its descents, H19 moves from O9 to N5, H30 moves from O14 to O13 and H31 moves from O13 to O10.", "unstable_mode_per_cm": "575i", "that_mode_mostly_changes": ["O14–H30", "O13–H30"], "free_energy_at_25_C_kJ_per_mol": {"ωB97M-V": -45.1, "PBE0-D3(BJ)": -55.0, "r²SCAN-D4": -63.8, "LC-ωPBE-D3(BJ)": -60.3, "CCSD(T)": -34.1, "ωB97M-V in C-PCM": -36.0}, "energy_without_thermal_terms_by_ωB97M-V_kJ_per_mol": -131.4, "centre": "Si2", "centre's_charge": 1.79, "centre's_neighbours": [{"atoms": "Si2–N5", "group": "NH(Si), which leaves", "length_ang": 1.825, "bond_order": 0.63, "charge": -1.14, "hydrogen_bonds_accepted": 1}, {"atoms": "Si2–N1", "group": "NH₃", "length_ang": 1.944, "bond_order": 0.48, "charge": -0.76, "hydrogen_bonds_accepted": 0, "angle_from_the_leaving_atom": 92}, {"atoms": "Si2–N3", "group": "NH₃", "length_ang": 1.975, "bond_order": 0.45, "charge": -0.75, "hydrogen_bonds_accepted": 0, "angle_from_the_leaving_atom": 177}, {"atoms": "Si2–F4", "group": "F", "length_ang": 1.702, "bond_order": 0.5, "charge": -0.64, "hydrogen_bonds_accepted": 0, "angle_from_the_leaving_atom": 94}, {"atoms": "Si2–O11", "group": "O(P)", "length_ang": 1.744, "bond_order": 0.54, "charge": -1.01, "hydrogen_bonds_accepted": 0, "angle_from_the_leaving_atom": 96}, {"atoms": "Si2–O14", "group": "OH", "length_ang": 1.797, "bond_order": 0.49, "charge": -0.76, "hydrogen_bonds_accepted": 1, "angle_from_the_leaving_atom": 93}], "other_changing_bonds": [{"atoms": "O9–H19", "length_ang": 1.026, "bond_order": 0.66}, {"atoms": "O10–H31", "length_ang": 1.504, "bond_order": 0.2}, {"atoms": "O13–H30", "length_ang": 1.202, "bond_order": 0.42}, {"atoms": "O13–H31", "length_ang": 1.039, "bond_order": 0.63}, {"atoms": "O14–H30", "length_ang": 1.21, "bond_order": 0.41}]}, {"point": "intermediate 4", "what": "an adduct", "molecules": "Si₂H₁₃PN₃O₅F + 2 H₂O", "free_energy_at_25_C_kJ_per_mol": {"ωB97M-V": -92.8, "PBE0-D3(BJ)": -92.8, "r²SCAN-D4": -99.2, "LC-ωPBE-D3(BJ)": -102.9, "CCSD(T)": -86.8, "ωB97M-V in C-PCM": -87.5}, "energy_without_thermal_terms_by_ωB97M-V_kJ_per_mol": -194.2, "centre": "Si2", "centre's_charge": 1.81, "centre's_neighbours": [{"atoms": "Si2–N5", "group": "NH₂(Si), which leaves", "length_ang": 1.949, "bond_order": 0.46, "charge": -0.93, "hydrogen_bonds_accepted": 0}, {"atoms": "Si2–N1", "group": "NH₃", "length_ang": 1.963, "bond_order": 0.47, "charge": -0.76, "hydrogen_bonds_accepted": 0, "angle_from_the_leaving_atom": 87}, {"atoms": "Si2–N3", "group": "NH₃", "length_ang": 1.927, "bond_order": 0.48, "charge": -0.77, "hydrogen_bonds_accepted": 0, "angle_from_the_leaving_atom": 175}, {"atoms": "Si2–F4", "group": "F", "length_ang": 1.697, "bond_order": 0.51, "charge": -0.64, "hydrogen_bonds_accepted": 0, "angle_from_the_leaving_atom": 89}, {"atoms": "Si2–O11", "group": "O(P)", "length_ang": 1.717, "bond_order": 0.56, "charge": -1.01, "hydrogen_bonds_accepted": 0, "angle_from_the_leaving_atom": 88}, {"atoms": "Si2–O14", "group": "OH", "length_ang": 1.729, "bond_order": 0.59, "charge": -0.87, "hydrogen_bonds_accepted": 1, "angle_from_the_leaving_atom": 92}]}, {"point": "saddle 5", "what": "Between the two ends of its descents, Si2–N5 breaks.", "unstable_mode_per_cm": "42i", "that_mode_mostly_changes": ["Si2–N5"], "free_energy_at_25_C_kJ_per_mol": {"ωB97M-V": -66.0, "PBE0-D3(BJ)": -65.3, "r²SCAN-D4": -75.8, "LC-ωPBE-D3(BJ)": -70.0, "CCSD(T)": -60.6, "ωB97M-V in C-PCM": -57.4}, "energy_without_thermal_terms_by_ωB97M-V_kJ_per_mol": -151.5, "centre": "Si2", "centre's_charge": 1.9, "centre's_neighbours": [{"atoms": "Si2–N5", "group": "NH₂(Si), which leaves", "length_ang": 3.173, "bond_order": 0.04, "charge": -1.02, "hydrogen_bonds_accepted": 0}, {"atoms": "Si2–N1", "group": "NH₃", "length_ang": 1.916, "bond_order": 0.48, "charge": -0.76, "hydrogen_bonds_accepted": 0, "angle_from_the_leaving_atom": 85}, {"atoms": "Si2–N3", "group": "NH₃", "length_ang": 1.916, "bond_order": 0.49, "charge": -0.76, "hydrogen_bonds_accepted": 0, "angle_from_the_leaving_atom": 82}, {"atoms": "Si2–F4", "group": "F", "length_ang": 1.645, "bond_order": 0.58, "charge": -0.59, "hydrogen_bonds_accepted": 0, "angle_from_the_leaving_atom": 70}, {"atoms": "Si2–O9", "group": "O(P)", "length_ang": 1.666, "bond_order": 0.66, "charge": -0.99, "hydrogen_bonds_accepted": 0, "angle_from_the_leaving_atom": 69}, {"atoms": "Si2–O14", "group": "OH", "length_ang": 1.64, "bond_order": 0.75, "charge": -0.94, "hydrogen_bonds_accepted": 0, "angle_from_the_leaving_atom": 178}]}, {"point": "the products' complex", "molecules": "SiH₈PN₂O₅F + SiH₅N + 2 H₂O", "free_energy_at_25_C_kJ_per_mol": {"ωB97M-V": -88.7, "PBE0-D3(BJ)": -93.3, "r²SCAN-D4": -101.5, "LC-ωPBE-D3(BJ)": -95.1, "CCSD(T)": -85.8, "ωB97M-V in C-PCM": -75.7}, "energy_without_thermal_terms_by_ωB97M-V_kJ_per_mol": -176.6, "centre": "Si2", "centre's_charge": 1.91, "centre's_neighbours": [{"atoms": "Si2–N5", "group": "NH₂(Si), which leaves", "length_ang": 3.968, "bond_order": 0, "charge": -0.99, "hydrogen_bonds_accepted": 1}, {"atoms": "Si2–N1", "group": "NH₃", "length_ang": 1.928, "bond_order": 0.48, "charge": -0.77, "hydrogen_bonds_accepted": 0}, {"atoms": "Si2–N3", "group": "NH₃", "length_ang": 1.927, "bond_order": 0.47, "charge": -0.76, "hydrogen_bonds_accepted": 0}, {"atoms": "Si2–F4", "group": "F", "length_ang": 1.64, "bond_order": 0.58, "charge": -0.6, "hydrogen_bonds_accepted": 0}, {"atoms": "Si2–O11", "group": "O(P)", "length_ang": 1.644, "bond_order": 0.69, "charge": -1.0, "hydrogen_bonds_accepted": 0}, {"atoms": "Si2–O14", "group": "OH", "length_ang": 1.631, "bond_order": 0.79, "charge": -0.93, "hydrogen_bonds_accepted": 0}]}], "net_reaction": {"about": "That bond's reaction with the neutral reagent, between separate molecules in the continuum with no explicit water, each at 1 mol/L but for water, which is pure. The form of N[Si](N)(F)OP(=O)(O)O that is used has NH₃(Si) and O(P) in place of the named form's NH₂(Si) and OH(P), since none was found that is clearly lower by ωB97M-V. Against eight measured equilibria, ωB97M-V's net reactions are 28 kJ/mol (109%) too favourable for the four in which HF replaces a borate's OH, and 6 (47%) off on average for the rest.", "smiles": "N[Si](N)(F)N[SiH3] + O=P(O)(O)O >> N[SiH3] + N[Si](N)(F)OP(=O)(O)O", "free_energy_at_25_C_kJ_per_mol": {"ωB97M-V": -40.1, "PBE0-D3(BJ)": -42.3, "r²SCAN-D4": -47.0, "LC-ωPBE-D3(BJ)": -41.7, "CCSD(T)": -40.8, "ωB97M-V in C-PCM": -34.5}, "energy_without_thermal_terms_by_ωB97M-V_kJ_per_mol": -51.4}, "other_saddles_or_held_points": {"about": "These are the structures' own B3LYP-D4 energies, with no thermal terms, above the reactants' complex. None is on the paths above.", "list": [{"between": ["intermediate 4", "an adduct"], "is_a_saddle": true, "energy_kJ_per_mol": -69.5, "changing_bonds_ang": ["N–H 1.47", "O–H 1.10"]}, {"between": ["intermediate 4", "an adduct"], "is_a_saddle": true, "energy_kJ_per_mol": -40.2, "changing_bonds_ang": ["O–H 4.27", "O–H 1.51", "O–H 1.03"]}, {"between": ["intermediate 1", "an adduct"], "is_a_saddle": true, "energy_kJ_per_mol": -16.8, "changing_bonds_ang": ["N–H 1.33", "O–H 1.20"]}, {"between": ["an adduct", "an adduct"], "is_a_saddle": true, "energy_kJ_per_mol": -14.4, "changing_bonds_ang": ["Si–O 2.76"]}, {"between": ["an adduct", "an adduct"], "is_a_saddle": true, "energy_kJ_per_mol": -2.5, "changing_bonds_ang": ["N–H 3.61"]}, {"between": ["the reactants' complex", "intermediate 2"], "is_a_saddle": true, "energy_kJ_per_mol": 18.0, "changing_bonds_ang": ["Si–O 2.71"]}]}, "starts_in_the_search": 9237, "series": ["Si–NHSiH₃, with NH₂ or F on the centre, in which what changes is the number of F groups on the centre", "Si(NH₂)₂F–NHSiH₃ with each etchant"], "structures_ang": {"the separate cluster": ["N 1.978 -0.869 -0.623", "Si 0.960 0.347 0.002", "N 0.680 -0.005 1.632", "F 1.819 1.703 -0.305", "N -0.572 0.676 -0.695", "Si -2.114 -0.007 -0.296", "H 1.685 -1.843 -0.571", "H 2.507 -0.700 -1.476", "H 1.382 -0.459 2.212", "H -0.009 0.494 2.191", "H -0.570 1.290 -1.511", "H -3.070 0.368 -1.366", "H -2.635 0.493 1.004", "H -2.042 -1.488 -0.196"], "the reactants' complex": ["N -2.509 1.767 -3.010", "Si -1.324 0.836 -2.286", "N -1.361 -0.940 -2.704", "F 0.069 1.206 -3.008", "N -1.339 0.912 -0.613", "Si -1.799 2.200 0.467", "O 2.108 -2.747 0.376", "P 1.184 -1.638 -0.298", "O -0.010 -1.336 0.582", "O 0.876 -2.105 -1.694", "O 2.089 -0.327 -0.420", "O 0.549 -0.457 3.023", "O 1.827 1.443 1.538", "O 2.599 -2.276 2.940", "H -3.450 1.844 -2.631", "H -2.451 2.080 -3.977", "H -1.381 -1.102 -3.719", "H -0.498 -1.451 -2.330", "H -0.909 0.103 -0.123", "H -0.901 3.377 0.354", "H -1.727 1.658 1.842", "H -3.181 2.654 0.174", "H 2.329 -2.573 1.343", "H 0.210 -0.810 2.153", "H -2.186 -1.418 -2.317", "H 1.372 0.902 2.227", "H -0.209 -0.405 3.624", "H 2.676 1.698 1.931", "H 2.007 0.333 0.334", "H 1.900 -1.607 3.140", "H 3.441 -1.817 3.081"], "saddle 1": ["N -0.727 -0.551 -2.584", "Si 0.393 0.648 -2.275", "N 2.028 0.000 -1.764", "F 0.834 1.190 -3.739", "N 0.037 2.008 -1.341", "Si -1.153 2.329 -0.114", "O 0.211 -0.166 2.640", "P 0.660 -0.883 1.268", "O 0.610 -2.404 1.690", "O 2.092 -0.544 0.936", "O -0.322 -0.547 0.176", "O -2.839 -1.467 0.408", "O -1.806 -3.324 2.094", "O 2.855 2.109 1.030", "H -1.156 -1.118 -1.862", "H -1.032 -0.763 -3.531", "H 2.771 0.692 -1.931", "H 2.292 -0.843 -2.291", "H 0.632 2.814 -1.553", "H -2.347 1.484 -0.311", "H -1.533 3.758 -0.259", "H -0.644 2.168 1.271", "H -0.023 0.771 2.521", "H -0.315 -2.773 1.877", "H 2.085 -0.243 -0.737", "H -1.942 -1.052 0.309", "H -3.400 -0.773 0.785", "H -2.100 -3.184 3.008", "H -2.321 -2.673 1.548", "H 2.597 1.158 1.042", "H 3.562 2.180 1.687"], "intermediate 1": ["N 0.898 0.227 2.008", "Si 0.682 -0.660 0.522", "N -1.171 -1.053 1.059", "F 2.251 -0.244 -0.008", "N 0.978 -2.332 0.227", "Si 2.421 -3.017 -0.439", "O -0.046 0.238 -0.734", "P 0.292 1.313 -1.812", "O 1.043 0.841 -2.993", "O 1.067 2.476 -1.076", "O -1.126 1.869 -2.229", "O -2.423 -1.731 -1.533", "O -2.400 2.514 -0.026", "O 0.011 2.758 1.314", "H 1.863 0.385 2.294", "H 0.349 -0.040 2.825", "H -1.698 -1.446 0.261", "H -1.248 -1.712 1.840", "H 0.238 -3.004 0.422", "H 2.193 -4.484 -0.535", "H 2.734 -2.512 -1.800", "H 3.621 -2.796 0.409", "H -2.113 -2.556 -1.937", "H -1.671 -0.204 1.339", "H 0.703 2.709 -0.164", "H -1.625 2.680 0.563", "H -1.866 -1.044 -1.932", "H -1.691 2.149 -1.436", "H -2.889 3.351 -0.050", "H 0.295 3.447 1.933", "H 0.329 1.878 1.685"], "saddle 2": ["N 0.843 0.257 1.199", "Si 0.581 -0.603 -0.342", "N -1.296 -0.856 0.197", "F 2.193 -0.292 -0.809", "N 0.789 -2.295 -0.551", "Si 2.235 -3.100 -1.067", "O -0.033 0.316 -1.614", "P 0.037 1.699 -2.362", "O 0.557 1.574 -3.747", "O 0.803 2.691 -1.470", "O -1.494 2.146 -2.425", "O -0.930 -1.540 3.041", "O -2.403 1.992 0.100", "O 0.196 2.679 0.864", "H 1.829 0.272 1.468", "H 0.314 -0.120 1.991", "H -1.815 -1.413 -0.487", "H -1.390 -1.313 1.115", "H -0.001 -2.912 -0.368", "H 1.925 -4.554 -1.094", "H 2.673 -2.697 -2.427", "H 3.378 -2.891 -0.142", "H -1.631 -1.400 3.696", "H -1.785 0.049 0.257", "H 0.509 2.764 -0.279", "H -1.654 2.417 0.570", "H -0.499 -2.365 3.316", "H -1.934 2.137 -1.527", "H -3.202 2.460 0.387", "H 0.708 3.292 1.413", "H 0.498 1.606 1.096"], "intermediate 2": ["N -0.776 -1.814 0.467", "Si -0.476 0.086 0.722", "N -0.304 2.006 0.765", "F -1.951 0.307 0.038", "N -0.289 -0.048 2.417", "Si -0.310 -1.377 3.539", "O 0.824 -0.044 -0.298", "P 1.485 0.522 -1.642", "O 0.419 1.590 -2.172", "O 2.730 1.273 -1.276", "O 1.601 -0.632 -2.598", "O 2.538 2.565 1.114", "O -0.741 -1.971 -2.444", "O -1.743 0.464 -3.213", "H -0.867 -1.987 -0.554", "H 0.005 -2.406 0.770", "H -0.438 2.395 -0.175", "H 0.648 2.298 1.060", "H -0.118 0.836 2.898", "H -1.622 -2.074 3.537", "H 0.723 -2.390 3.201", "H -0.043 -0.820 4.884", "H -1.629 -2.184 0.901", "H -0.397 1.190 -2.603", "H 0.179 -1.612 -2.570", "H 2.683 2.090 0.255", "H -1.522 -0.482 -3.031", "H -0.793 -2.782 -2.972", "H -0.985 2.466 1.377", "H -1.782 0.536 -4.179", "H 2.952 2.001 1.784"], "saddle 3": ["N -1.333 -1.157 0.089", "Si -0.802 0.556 0.724", "N -0.479 2.451 0.679", "F -2.422 0.950 0.725", "N -0.522 0.219 2.388", "Si 0.970 -0.276 3.101", "O 0.775 0.308 0.163", "P 1.849 0.300 -0.998", "O 1.487 1.602 -1.875", "O 3.212 0.505 -0.429", "O 1.631 -0.947 -1.833", "O 0.909 -3.017 -0.222", "O -0.636 -1.007 -3.280", "O -1.180 1.115 -1.740", "H -1.707 -1.145 -0.864", "H -0.556 -1.845 0.090", "H -0.575 2.859 -0.256", "H 0.471 2.669 0.998", "H -1.323 0.286 3.015", "H 2.042 0.743 2.958", "H 0.719 -0.489 4.550", "H 1.491 -1.544 2.526", "H -2.077 -1.536 0.683", "H 0.520 1.646 -2.063", "H -1.121 -1.823 -3.086", "H 1.263 -2.320 -0.831", "H -1.159 0.353 -2.381", "H 0.217 -1.078 -2.772", "H -1.128 2.957 1.291", "H -1.990 1.613 -1.926", "H 1.454 -2.946 0.577"], "intermediate 3": ["N -1.641 -1.220 0.307", "Si -1.003 0.602 0.441", "N -0.472 2.442 0.167", "F -2.608 1.117 0.596", "N -0.706 0.560 2.177", "Si 0.748 0.138 2.977", "O 0.599 0.058 0.077", "P 1.824 0.249 -0.887", "O 3.102 -0.005 0.066", "O 1.866 -0.902 -1.868", "O 1.841 1.646 -1.435", "O 0.503 -3.039 -0.710", "O -0.464 -1.017 -3.173", "O -1.377 0.691 -1.477", "H -2.435 -1.331 -0.331", "H -0.902 -1.873 -0.012", "H 0.359 2.485 -0.448", "H -0.220 2.880 1.057", "H -1.493 0.806 2.775", "H 1.202 -1.257 2.720", "H 1.897 1.021 2.630", "H 0.517 0.268 4.442", "H -1.952 -1.550 1.225", "H 3.226 0.681 0.744", "H 0.468 -1.024 -2.822", "H 1.064 -2.335 -1.112", "H -1.054 0.002 -2.161", "H -0.409 -0.626 -4.058", "H -1.204 3.018 -0.257", "H -2.305 0.892 -1.678", "H 1.027 -3.378 0.030"], "saddle 4": ["N 1.555 -1.525 -0.602", "Si 0.115 -0.807 0.489", "N 1.511 -0.527 1.858", "F -0.094 -2.335 1.208", "N -1.119 -1.115 -0.819", "Si -2.834 -1.036 -0.543", "O 1.559 2.387 -1.684", "P 0.254 1.844 -1.168", "O -0.434 0.970 -2.319", "O -0.723 2.893 -0.661", "O 0.514 0.815 -0.011", "O 3.511 0.600 -1.053", "O -1.741 2.214 1.564", "O -1.095 -0.107 1.618", "H 1.986 -2.355 -0.182", "H 2.310 -0.828 -0.760", "H 2.298 0.030 1.512", "H 1.127 -0.014 2.657", "H -0.795 0.109 -1.893", "H -3.506 -1.589 -1.749", "H -3.313 -1.815 0.631", "H -3.269 0.371 -0.371", "H 1.244 -1.813 -1.534", "H 4.096 0.488 -1.817", "H -2.708 2.279 1.507", "H 2.850 1.288 -1.330", "H -0.901 -1.947 -1.373", "H -1.482 -0.665 2.308", "H 1.893 -1.402 2.230", "H -1.442 1.052 1.631", "H -1.366 2.541 0.652"], "intermediate 4": ["N 2.071 -0.444 0.723", "Si 0.116 -0.615 0.772", "N 0.128 0.507 2.339", "F 0.331 -1.973 1.766", "N 0.288 -1.764 -0.793", "Si -1.251 -2.163 -1.653", "O -1.173 2.813 -0.952", "P 0.255 2.258 -0.473", "O 0.630 2.854 0.862", "O 1.219 2.477 -1.612", "O -0.009 0.716 -0.305", "O -3.044 1.479 0.410", "O 2.220 0.010 -2.189", "O -1.605 -0.778 0.795", "H 2.544 -1.268 1.108", "H 2.404 -0.319 -0.247", "H 0.807 0.224 3.052", "H -0.789 0.504 2.793", "H 0.762 -2.637 -0.528", "H -0.838 -2.895 -2.875", "H -2.058 -3.054 -0.801", "H -1.934 -0.916 -2.032", "H 2.430 0.362 1.245", "H 0.929 -1.302 -1.463", "H 2.983 0.045 -2.784", "H -3.238 1.858 1.281", "H -1.922 2.401 -0.428", "H 1.908 0.946 -2.080", "H 0.333 1.490 2.066", "H -1.941 -1.449 1.405", "H -2.556 0.633 0.596"], "saddle 5": ["N 0.258 -2.264 0.556", "Si -0.655 -0.589 0.380", "N -1.366 1.178 0.592", "F -1.271 -0.903 1.872", "N 1.338 0.445 2.623", "Si 0.747 0.074 4.199", "O 0.126 1.997 -1.711", "P 1.309 1.191 -1.219", "O 0.747 0.012 -0.290", "O 2.395 1.916 -0.497", "O 1.979 0.392 -2.427", "O 0.245 -1.005 -3.885", "O -1.777 0.539 -2.885", "O -1.729 -1.126 -0.737", "H 0.710 -2.540 -0.322", "H 0.996 -2.227 1.267", "H -0.958 1.656 1.402", "H -2.381 1.173 0.734", "H 2.141 -0.071 2.265", "H 1.631 0.488 5.329", "H 0.574 -1.396 4.297", "H -0.552 0.764 4.389", "H -0.371 -3.027 0.827", "H 1.413 1.420 2.338", "H -1.133 1.213 -2.530", "H 1.338 -0.132 -2.996", "H -0.584 -0.504 -3.698", "H -2.519 1.027 -3.274", "H -1.152 1.758 -0.236", "H -1.895 -0.551 -1.524", "H 0.396 -0.908 -4.838"], "the products' complex": ["N 0.703 1.428 0.505", "Si 0.788 0.165 -0.948", "N 1.041 -1.179 -2.307", "F 2.090 -0.483 -0.190", "N 0.642 -2.064 2.331", "Si 0.579 -3.592 1.472", "O -1.377 -0.352 1.803", "P -1.981 -0.526 0.336", "O -2.811 0.694 0.045", "O -2.618 -1.866 0.160", "O -0.673 -0.506 -0.604", "O 0.205 3.866 -1.714", "O -1.711 3.105 0.073", "O 0.967 1.314 -2.092", "H 1.561 1.986 0.566", "H -0.084 2.097 0.426", "H 0.987 -2.128 -1.921", "H 0.325 -1.117 -3.037", "H 1.447 -1.479 2.090", "H -0.666 -4.281 1.882", "H 0.560 -3.300 0.022", "H 1.737 -4.478 1.764", "H 0.589 0.964 1.412", "H -0.657 -1.037 2.034", "H 1.948 -1.099 -2.777", "H -0.571 3.714 -1.124", "H -0.163 4.219 -2.539", "H 0.631 -2.156 3.351", "H -2.046 3.596 0.838", "H -2.185 2.225 0.073", "H 0.740 2.270 -1.929"]}, "run_times": ["search by a learned potential (OrbMol-v2) plus a model of solvation (31 atoms): 980 s on 32 vCPUs (Intel Xeon).", "convergence of saddles, with the descents to their ends, by B3LYP-D4 in C-PCM water, in PySCF, 13 runs (31 atoms): 367 to 1,659 s each on 16 vCPUs (AMD EPYC).", "relaxation of the lowest candidates by B3LYP-D4 in C-PCM water, in PySCF, 6 runs (31 atoms): 516 to 982 s each on 16 vCPUs (AMD EPYC).", "vibrations by B3LYP-D4 in C-PCM water, in PySCF, 11 runs (31 atoms): 759 to 1,194 s each on 32 vCPUs (AMD EPYC, Intel Xeon).", "search by a learned potential (OrbMol-v2) plus a model of solvation, 3 runs (14 to 17 atoms): 185 to 428 s each on 16 vCPUs (AMD EPYC, Intel Xeon).", "relaxation of the lowest candidates by B3LYP-D4 in C-PCM water, in PySCF, 4 runs (7 to 17 atoms): 19 to 276 s each on 4 vCPUs (AMD EPYC).", "vibrations by B3LYP-D4 in C-PCM water, in PySCF, 3 runs (14 to 17 atoms): 147 to 232 s each on 16 vCPUs (AMD EPYC, Intel Xeon).", "search by a learned potential (OrbMol-v2) plus a model of solvation, 2 runs (7 to 8 atoms): 22 to 161 s each on 4 vCPUs (AMD EPYC).", "vibrations by B3LYP-D4 in C-PCM water, in PySCF, 2 runs (7 to 8 atoms): 32 to 79 s each on 4 vCPUs (AMD EPYC).", "relaxation of the lowest candidates by B3LYP-D4 in C-PCM water, in PySCF (15 atoms): 223 s on 8 vCPUs (AMD EPYC).", "def2-TZVPD single points in PySCF, in four functionals in SMD water, and in ωB97M-V also in C-PCM and a vacuum, 11 runs (31 atoms): 700 to 965 s each on 8 vCPUs (AMD EPYC, Intel Xeon).", "def2-TZVPD single points in PySCF, in four functionals in SMD water, and in ωB97M-V also in C-PCM and a vacuum, 5 runs (7 to 17 atoms): 45 to 327 s each on 4 vCPUs (AMD EPYC)."]}